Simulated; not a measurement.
{"formula": "TlVO(SO4)2", "space_group": "P2_12_12_1", "property": "spin–orbit splittings at the band edges", "method": {"name": "r²SCAN with spin–orbit coupling", "program": "dft", "known_error": "In our tests on 11 semiconductors with no atom heavier than tellurium, r²SCAN's split-off energies were typically 5% under the measured ones (in Carrier and Wei, arXiv:cond-mat/0403409), while its gaps are usually too narrow, and its spin splittings have had only one test against measurement (Sakano et al., arXiv:1205.3005)."}, "notes": ["The bands, and so the gap, were made self-consistent with spin–orbit coupling, with no atom moved.", "Coordinates of k are in the reciprocal axes of the conventional cell.", "The remaining notes are on the crystal's structure and ground state.", "The gap in r²SCAN is typically 20 to 30% too narrow, by our tests."], "values": {"r²SCAN_gap_without_the_coupling_eV": 1.77, "r²SCAN_gap_with_the_coupling_eV": 1.76, "valence_top_at": "zone-boundary point k = (0.5, 0.5, 0)", "conduction_bottom_at": "Γ", "valence_spin_splitting_meV": 0, "conduction_spin_splitting_meV": 0, "conduction_spin_splitting_coefficient_α_eV_Å": "under 0.05"}, "structure": {"cell": {"a": 4.945, "b": 8.846, "c": 16.95}, "sites": [["Tl", "4a", 0.2254, 0.0865, 0.4446], ["V", "4a", 0.2471, 0.1692, 0.1918], ["S", "4a", 0.2436, 0.3755, 0.9255], ["S", "4a", 0.2467, 0.7706, 0.1991], ["O", "4a", 0.0214, 0.1928, 0.2855], ["O", "4a", 0.026, 0.9156, 0.6116], ["O", "4a", 0.0463, 0.3327, 0.7383], ["O", "4a", 0.0533, 0.5866, 0.3601], ["O", "4a", 0.2079, 0.2327, 0.6151], ["O", "4a", 0.2138, 0.5176, 0.4889], ["O", "4a", 0.2437, 0.336, 0.163], ["O", "4a", 0.2409, 0.7821, 0.445], ["O", "4a", 0.2459, 0.0828, 0.7371]], "relaxed_in": "r²SCAN", "starting_structure": "a calculated one from the Materials Cloud three-dimensional crystals database, as copied in the data set Massive Atomic Diversity"}, "ground_state": {"method": "r²SCAN", "program": "dft", "energy_above_hull_meV_per_atom": 0, "magnetic_order": "none"}, "notes_on_the_results": {"notes": ["Without the coupling, neither edge is a threefold level that lies clear of the other bands, so no split-off energy is given.", "Spins at the valence edge: the band's two branches lie within 1 meV of each other. At the zone-boundary point k = (0.5, 0.5, 0) the level is fourfold, or nearly, so no one linear coefficient describes it.", "Spins at the conduction edge: the band's two branches lie within 1 meV of each other. Near Γ they have no splitting that is linear in k, or one with a coefficient under 0.05 eV Å. The fit gives about 0.009, which is too small to be resolved here."]}, "run_times": {"this_property": ["r²SCAN+SOC single point with band energies (52 atoms, 12 k-points, with a search for the band edges over many further k-points): 6.6 min on 16 vCPUs (AMD EPYC)."]}}